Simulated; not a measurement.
{"formula": "RuS2", "space_group": "Pa-3", "property": "point defect", "of": {"defect": "S vacancy"}, "method": {"name": "DD-RSH-CAM supercell at one k-point, with the atoms held where r²SCAN left them after a search in PBEsol, and corrected for its size", "program": "VASP 6.6.1, with our DFT code for the band gap and the permittivities, and pydefect 0.10.1 for the correction", "known_error": "Seven anion vacancies' levels were 0.2 eV from measured ones on average."}, "notes": ["VASP then ran DD-RSH-CAM on four of the defect's structures and on the perfect cell, with the atoms held. Those are the states that were stable in r²SCAN or might become so, and the hybrid hasn't tested any other charge. The valence-band top is the perfect cell's highest level, moved by r²SCAN's step from its k-point to the true top, and the gap of 1.6 eV is DD-RSH-CAM's by our DFT code. DD-RSH-CAM's share of exact exchange falls from 100% at short range to 7% at long range, which is the inverse of the crystal's electronic permittivity, and is half way between at 0.3 Å. Where a band edge is made of d levels whose shell isn't full, DD-RSH-CAM's gap can be far too wide: by 1 to 3 eV in the monoxides from MnO to NiO (Liu et al., 2020, J. Phys.: Condens. Matter 32, 015502). In our tests it is 0.7 eV too wide in TiO₂, whose shell is empty, and in LiCoO₂, whose cobalt has no moment, it is 6.5 eV where HSE06 gives 4.2."], "caution": "Some of these results are doubtful; see the notes after them.", "values": {"host_band_gap_eV": 1.65, "stable_charges": [2, 1, 0], "transition_levels": [{"charges": "+2/+1", "above_valence_band_eV": 0.41, "below_conduction_band_eV": 1.23}, {"charges": "+1/0", "above_valence_band_eV": 0.62, "below_conduction_band_eV": 1.03}]}, "structure": {"cell": {"a": 5.632}, "sites": [["Ru", "4a", 0, 0, 0], ["S", "8c", 0.3879, 0.3879, 0.3879]], "relaxed_in": "r²SCAN", "starting_structure": "a measured one from the Crystallography Open Database"}, "ground_state": {"method": "r²SCAN", "program": "our DFT code", "energy_above_hull_meV_per_atom": 0, "magnetic_order": "none"}, "notes_on_the_results": {"notes": ["Charges from +2 to −2 were calculated, in a supercell of 48 atoms whose images lie 9.8 Å apart. There, at one mean-value k-point, away from Γ, VASP relaxed 15 defect structures with PBEsol, and then, with r²SCAN, the best at each charge that the defect held. A relaxation stops, often at its first step in the second functional, once it is predicted to gain under 4 meV more in the first or 8 meV in the second, and that gain is counted. One that runs out of steps may have up to 50 meV left. The size correction (after Kumagai and Oba) uses a static permittivity of 17.5.", "As the Fermi level rises through the gap, the defect's charge goes from +2 to +1, then 0. (+2/+1) lies 0.41 eV above the valence-band top and 1.23 eV below the conduction-band bottom. (+1/0) lies 0.62 eV above the valence-band top and 1.03 eV below the conduction-band bottom. No negative state was found to be stable in the gap (though the crossing (0/−1) lies only 0.39 eV inside the conduction band).", "Counting from the valence-band top, the study from r²SCAN's energies, in HSE06's gap of 1.7 eV, has (+2/+1) at 0.68 eV; (+1/0) at 0.80 eV. That puts (+2/+1) 1.05 eV and (+1/0) 0.93 eV below HSE06's conduction-band bottom.", "At a charge of 0, its nearest S (at first 2.19 Å away) moves about 0.35 Å inwards, and its 3 nearest Ru (at first 2.36 Å away) move about 0.05 Å outwards. At a charge of +1, with one unpaired electron and 90% of the atoms' spin on three Ru and one S, its nearest S (at first 2.19 Å away) moves about 0.05 Å inwards, and its 3 nearest Ru (at first 2.36 Å away) move about 0.05 Å outwards. At a charge of +2, its nearest S (at first 2.19 Å away) moves about 0.1 Å outwards, and its 3 nearest Ru (at first 2.36 Å away) move about 0.1 Å outwards.", "At a charge of +2, DD-RSH-CAM leaves a force of 1.0 eV/Å, net of any in the perfect cell, on an atom, so that state might gain up to some tenths of an eV by relaxing.", "The charge +1 is stable by only 0.11 eV, which is within this method's error, so it may not be stable at all.", "The remaining notes are on the crystal's structure and ground state.", "An estimate puts this formula's other structure higher. It rests on a stored DFT result in ABINIT's r²SCAN, shifted by a fit to the scale of our DFT code's r²SCAN. Only the shift depends on a structure that a learned potential relaxed.", "At its size, the gap in r²SCAN is typically 20 to 40% too narrow, by our tests, and can be under half the real one."]}, "run_times": {"this_property": ["Our DFT code, r²SCAN DFPT permittivity and Born charges with their ground state (12 atoms, 128 k-points, further k-points of its own for the field's response): 13 s on 16 vCPUs (AMD EPYC).", "Our DFT code, RPA@r²SCAN dielectric matrix at one q-point with its ground state (12 atoms, 4 k-points, 745 empty bands, 150 eV screening cutoff): 8 s on 16 vCPUs (AMD EPYC).", "Our DFT code, DD-RSH-CAM single point (12 atoms, 5×5×5 k-mesh): 35 s on 16 vCPUs (AMD EPYC).", "Our DFT code, DD-RSH-CAM's screened stand-in single point with band energies (12 atoms, 5×5×5 k-mesh, bands at 3 k-points): 57 s on 16 vCPUs (AMD EPYC).", "Our DFT code, r²SCAN single point (12 atoms, 54 k-points): 6 s on 4 vCPUs (AMD EPYC).", "Our DFT code, HSE06 single point with band energies (12 atoms, 5×5×5 k-mesh, bands at 3 k-points): 54 s on 16 vCPUs (AMD EPYC).", "Our DFT code, r²SCAN single point with band energies (12 atoms, 5×5×5 k-mesh, bands at 4 k-points): 6 s on 4 vCPUs (AMD EPYC).", "Our DFT code, r²SCAN DFPT Γ-point phonons, permittivity and Born charges with their ground state (12 atoms, 128 k-points, further k-points of its own for the field's response): 30 s on 16 vCPUs (AMD EPYC).", "pydefect, finite-size charge corrections, 19 runs: 2 to 3 s each on 4 vCPUs (AMD EPYC), summing to 47 s.", "Its runs, timed or not, include those on the perfect crystal, and the semilocal search for the defect's structures."]}}